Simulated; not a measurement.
{"title": "First ligand exchange, on hydroxylated monoclinic HfO₂(-111), with 2.3 terminal OH and 2.3 bridging OH per nm²: SnCl₄ binds at O–H and loses Cl as HCl", "sort": "first ligand exchange", "process": "Steps of this sort occur in a precursor's half-cycle of atomic layer deposition. These molecules and this surface are one of many combinations that were calculated for comparison, and need not be a working process.", "equation": "O–H* + SnCl₄ → O–SnCl₃* + HCl", "notation": "A star marks what is bound to the surface.", "surface": "hydroxylated monoclinic HfO₂(-111), with 2.3 terminal OH and 2.3 bridging OH per nm²", "molecules": ["SnCl₄, tin tetrachloride", "HCl, hydrogen chloride"], "series": [{"series": "on several surfaces: SnCl₄ binds at X–H and loses Cl as HCl", "what_changes": "the surface", "here": "hydroxylated monoclinic HfO₂(-111), with 2.3 terminal OH and 2.3 bridging OH per nm²"}, {"series": "on hydroxylated monoclinic HfO₂(-111), with 2.3 terminal OH and 2.3 bridging OH per nm²: MCl₄ binds at O–H and loses Cl as HCl", "what_changes": "the central atom M", "here": "Sn"}, {"series": "on hydroxylated monoclinic HfO₂(-111), with 2.3 terminal OH and 2.3 bridging OH per nm²: SnL₄ binds at O–H and loses L as HL", "what_changes": "the ligand L", "here": "Cl"}], "method": {"slab": "The slab was cut from the bulk crystal, with 3 trilayers, of which the lowest is held. Water was split on it, at places that were sought with the learned potential PET-MAD and ranked in r²SCAN+rVV10. Its back has the same ending, which is held too. The cell has r²SCAN+rVV10's own lattice constants. A terminal OH can lean over to bridge two Hf at almost no change of energy, so an adsorbate can move it. On the like face of ZrO₂ every OH is bridging. For this record DFT relaxed all but the 45 held atoms of the slab's 126 (Hf₃₆H₁₂O₇₈), in a periodic cell of 11.87 by 12.09 Å at 114° (1.31 nm²) that is 27.5 Å high. Any DFT that went into making the slab beforehand, as for its lattice constants, was done in our DFT code, another plane-wave PAW code.", "dft": "Plane-wave PAW DFT in VASP 6.6.1, with a cutoff of 500 eV, the Γ point alone, Gaussian smearing of 0.01 eV and a dipole correction. Each gas is one molecule in a box, at the same cutoff. The PAW datasets are VASP's Cl_h, H_GW, Hf_sv_GW, O_GW_new and Sn_d, whose projectors are applied in real space on slabs. Structures were converged on r²SCAN+rVV10's own forces, to 0.03 eV/Å unless a doubt says otherwise, by our optimiser, in which a learned potential only chooses the next point. Each energy is then a single point from a fresh start, with its total moment held at a whole number. Where a closed shell on a slab had orbitals that polarise easily, or a narrow gap, a start with opposed moments was tried too, and a triplet if that won, if the gap was narrow or, in r²SCAN+rVV10, if one atom had filled and empty levels close together. A molecule with a small gap was tried at other total moments. Other methods began from r²SCAN+rVV10's moments, and on a slab kept an open shell's total. The lowest state is given, and that search can miss a lower one. The values in HSE06-D3(BJ), rev-vdW-DF2 and RPBE are such single points on r²SCAN+rVV10's structures, and not those methods' own minima or saddles. RPBE has no dispersion term, so can put a state that dispersion binds, as it does a large adsorbed molecule, far too high. Short launches in RPBE start each run, seed its spins, and print the charges of r²SCAN+rVV10's orbitals, which they then hold still. Their energies and forces, of which VASP can warn, aren't used.", "search": "Paths were searched with the potential PET-MAD (PET-MAD-S 1.6, learned from r²SCAN without spin), with D3(BJ) added. From 26 choices of reacting atoms it relaxed 212 poses with the bonds half made, tried to climb from 36 of them to saddles, and drove the bonds from 20 other starts, and found 10 paths, repeats included. The choices were of these sorts: at an OH bonded to one Hf, with that group's own hydrogen; at an OH bonded to two Hf, with that group's own hydrogen; at an OH bonded to two Hf, with the proton of a neighbour, an OH bonded to one Hf; at an OH bonded to one Hf, with the proton of a neighbour, an OH bonded to two Hf; at an O atom bonded to three Hf, with the proton of a neighbour, an OH bonded to two Hf; at an O atom bonded to three Hf, with the proton of a neighbour, an OH bonded to one Hf; at an OH bonded to one Hf, with that group's own hydrogen, from a start that also touches an O atom bonded to three Hf; at an OH bonded to two Hf, with that group's own hydrogen, from a start that also touches an OH bonded to one Hf; and 2 more. A second learned potential made 156 further searches for saddles and relaxed 200 poses of the adsorbed gas. 5 of the lowest paths were then tried in DFT. The record gives one that runs downhill from the gas if there is one, and otherwise the lowest, preferring those without side reactions. Each saddle has a negative curvature in DFT, and was followed down on both sides. A lower path, or another reaction altogether, may exist. Any barrier between the gas and the path's start wasn't searched for in DFT.", "zero_point_terms": "They are harmonic, from the vibrations of 12 atoms at and around the reacting bonds, with all the others held. Each is for r²SCAN+rVV10's own states, and needn't suit a method whose value is between others. DFT's are from central differences of 0.03 Å, which soften the turning of an X–H, so that a free H₂'s or HF's reads up to about 200i cm⁻¹. "}, "known_errors": ["This sort of step missed our check against measurements. Against 4 measured apparent activation energies, of silanes with silica's OH and of water with Al–CH₃, with zero-point terms added, r²SCAN+rVV10 was off by 0.27 eV on average (31% of their mean size), and too low in 2. On the same structures the error was 0.26 eV (30%) in HSE06-D3(BJ), 0.28 eV (33%) in rev-vdW-DF2, 0.48 eV (56%) in RPBE. Of 5 differences over 0.3 eV between those cases, r²SCAN+rVV10 had the right sign in 3, and was off by 0.45 eV (55%) on average. One reference was measured in supercritical CO₂, and one is our slope through two measured rates. No barrier of a metal precursor, or on a nitride, was checked. As a rough test of energies, one molecule's ligand exchanges in r²SCAN+rVV10 released this share of a whole cycle's measured heat, which includes the film's condensation: 72% for Al₂O₃. These checks, and any counts of repeated searches, are from calculations in our DFT code, another code. On our DFT code's structures for 81 cases, VASP's barriers and energies differed from that code's by a mean 0.016 eV in r²SCAN+rVV10 (1.4% of their mean size), by 0.009 eV or less in HSE06-D3(BJ) and RPBE (under 1%), and by 0.031 eV in rev-vdW-DF2 (3%). In the 38 quickest of 64 cases that were repeated whole, r²SCAN+rVV10's values differed by a median 0.013 eV (1%). But three of those searches ended with another path or site, and had values up to fourfold, or 1.5 eV, apart.", "In 97 random steps of this kind, searched with one potential, a second search with twice the tries found a path more than 0.1 eV lower, or one with no barrier, in 16, where barriers averaged 0.9 eV. Three slower ones hadn't ended, and neither search can find a mechanism that wasn't among its routes.", "In our DFT code, a finer k-mesh moved barriers and reaction energies by under 0.01 eV on average (under 1%), and by 0.17 eV at most.", "Energies are electronic ones, extrapolated to no smearing, with no zero-point, thermal or entropy terms and no spin–orbit coupling. They hold for this slab and coverage, and the slab's size wasn't varied for this case."], "reacting_bonds": {"site_and_mechanism": "at an OH bonded to two Hf, with that group's own hydrogen, from a start that also touches an O atom bonded to three Hf", "bonds_to_form": ["H118–Cl129", "Sn127–O115"], "bonds_to_break": ["O115–H118"], "pairs_that_the_search_drew_together": ["Sn127–O95"], "bonds_free_to_break_or_stay": ["Sn127–Cl129"]}, "outcome": "Two saddles were found on the path. The path's largest rise is from intermediate 2 to the products apart.", "values": [{"quantity": "barrier", "definition": "The energy of saddle 1 less that of the adsorbed complex. It's the path's largest rise from a minimum to a later saddle. The path itself starts 0.12 eV above the latter, and no barrier between those two was calculated.", "eV": {"r²SCAN+rVV10": 1.22, "HSE06-D3(BJ)": 1.17, "rev-vdW-DF2": 1.12, "RPBE": 1.06}, "agreement": "The slab's 3 methods with dispersion span 0.10 eV, or 8% of r²SCAN+rVV10's value.", "zero_point_term_to_add_eV": {"r²SCAN+rVV10": -0.09}}, {"quantity": "saddle's energy from the gas", "definition": "The energy of saddle 1 less that of the reactants apart. It's negative where the saddle lies below the gas's level.", "eV": {"r²SCAN+rVV10": -0.95, "HSE06-D3(BJ)": -1.0, "rev-vdW-DF2": -0.59, "RPBE": 1.14}, "agreement": "The slab's 3 methods with dispersion agree on the sign, and span 0.41 eV, or 43% of r²SCAN+rVV10's value. RPBE, without dispersion, has the opposite sign to r²SCAN+rVV10.", "zero_point_term_to_add_eV": {"r²SCAN+rVV10": -0.06}}, {"quantity": "reverse barrier, out of an earlier well", "definition": "The energy of saddle 1 less that of intermediate 2. It's the largest such rise on the way back from the path's end. Intermediate 2 comes before the step's own change is complete, and from the path's end back to it the largest rise is only 0.30 eV in r²SCAN+rVV10.", "eV": {"r²SCAN+rVV10": 1.4, "HSE06-D3(BJ)": 1.44, "rev-vdW-DF2": 1.24, "RPBE": 1.1}, "agreement": "The slab's 3 methods with dispersion span 0.20 eV, or 14% of r²SCAN+rVV10's value.", "zero_point_term_to_add_eV": {"r²SCAN+rVV10": -0.09}}, {"quantity": "largest rise", "definition": "Each method's own largest rise from one state to a later one, between the reactants and the products, among the states that it calculated. In r²SCAN+rVV10 it's from intermediate 2 to the products apart.", "eV": {"r²SCAN+rVV10": 1.46, "HSE06-D3(BJ)": 1.48, "rev-vdW-DF2": 1.26, "RPBE": 1.14}, "agreement": "The slab's 3 methods with dispersion span 0.22 eV, or 15% of r²SCAN+rVV10's value.", "zero_point_term_to_add_eV": {"r²SCAN+rVV10": -0.16}}, {"quantity": "adsorption energy", "definition": "The energy of the adsorbed complex less that of the reactants apart. It's negative where the gas binds, before it reacts. Places near the reacting sites were searched, and DFT also began from the lowest pose of a separate search over the whole face.", "eV": {"r²SCAN+rVV10": -2.17, "HSE06-D3(BJ)": -2.17, "rev-vdW-DF2": -1.71, "RPBE": 0.08}, "agreement": "The slab's 3 methods with dispersion agree on the sign, and span 0.46 eV, or 21% of r²SCAN+rVV10's value. RPBE, without dispersion, has the opposite sign to r²SCAN+rVV10.", "zero_point_term_to_add_eV": {"r²SCAN+rVV10": 0.04}}, {"quantity": "reaction energy", "definition": "The energy of the products apart less that of the reactants apart. It's negative where the step releases energy. The surface after was relaxed from this path's end, and may not be in its lowest form.", "eV": {"r²SCAN+rVV10": -0.88, "HSE06-D3(BJ)": -0.96, "rev-vdW-DF2": -0.56, "RPBE": 0.73}, "agreement": "The slab's 3 methods with dispersion agree on the sign, and span 0.40 eV, or 45% of r²SCAN+rVV10's value. RPBE, without dispersion, has the opposite sign to r²SCAN+rVV10.", "zero_point_term_to_add_eV": {"r²SCAN+rVV10": -0.12}}, {"quantity": "reaction energy to the lowest product found", "definition": "The same equation's energy, to the lowest product of a separate search over sites and conformers, which a learned potential proposed and DFT relaxed. No path to that product was calculated. This case's series take this value. Its route or site, before it relaxed: at an OH bonded to one Hf, with that group's own hydrogen, from a start that also touches an O atom bonded to three Hf. In it O109 is bonded to Sn127, Hf107, Hf100 and Hf97; O121 is bonded to Sn127 and Hf97; Sn127 is bonded to O121, O109, Cl128, Cl131 and Cl130.", "eV": {"r²SCAN+rVV10": -0.97, "HSE06-D3(BJ)": -1.1, "rev-vdW-DF2": -0.72, "RPBE": 0.42}, "agreement": "The slab's 3 methods with dispersion agree on the sign, and span 0.38 eV, or 39% of r²SCAN+rVV10's value. RPBE, without dispersion, has the opposite sign to r²SCAN+rVV10."}, {"quantity": "reaction energy before anything leaves", "definition": "The energy of the path's end less that of the reactants apart.", "eV": {"r²SCAN+rVV10": -1.58, "HSE06-D3(BJ)": -1.62, "rev-vdW-DF2": -1.16, "RPBE": 0.81}, "agreement": "The slab's 3 methods with dispersion agree on the sign, and span 0.46 eV, or 29% of r²SCAN+rVV10's value. RPBE, without dispersion, has the opposite sign to r²SCAN+rVV10.", "zero_point_term_to_add_eV": {"r²SCAN+rVV10": -0.06}}, {"quantity": "desorption energy of what leaves", "definition": "The energy of the products apart less that of the path's end. It includes the surface's relaxation afterwards, and no barrier to it was searched for.", "eV": {"r²SCAN+rVV10": 0.69, "HSE06-D3(BJ)": 0.66, "rev-vdW-DF2": 0.6, "RPBE": -0.08}, "agreement": "The slab's 3 methods with dispersion agree on the sign, and span 0.09 eV, or 13% of r²SCAN+rVV10's value. RPBE, without dispersion, has the opposite sign to r²SCAN+rVV10.", "zero_point_term_to_add_eV": {"r²SCAN+rVV10": -0.06}}], "rate_constants": {"about": "log₁₀ of rates in s⁻¹ over one saddle at one site, by harmonic transition-state theory. Each takes its method's energies, and r²SCAN+rVV10's quantum vibrations of the atoms that the zero-point terms cover, with those under 50 cm⁻¹ raised to that. The spread is that of the methods with dispersion. It isn't the whole error, since tunnelling, other paths, anharmonic motion and the other atoms' entropy are left out. None is given where a barrier is too low for the theory, or from a molecule that the method binds by under 3kT. They haven't been checked against measurements, and aren't rates of growth or etching.", "tables": [{"of": "From the gas over saddle 1. It's for a free site and an ideal gas at 1 Torr, and holds while adsorbed molecules mostly desorb again. None is given where they would mostly fill the site.", "rates": [{"celsius": 400, "log10_per_second": {"r²SCAN+rVV10": null, "HSE06-D3(BJ)": null, "rev-vdW-DF2": 4.2, "RPBE": -8.7}}]}, {"of": "From the adsorbed complex over saddle 1. The molecule can desorb instead, so this doesn't rank gases by how readily they react. Another stretch of the step rises by more than this barrier, so the whole step can be slower.", "rates": [{"celsius": 100, "log10_per_second": {"r²SCAN+rVV10": -2.4, "HSE06-D3(BJ)": -1.7, "rev-vdW-DF2": -1.1, "RPBE": null}, "spread_in_decades": 1.3}, {"celsius": 200, "log10_per_second": {"r²SCAN+rVV10": 0.9, "HSE06-D3(BJ)": 1.4, "rev-vdW-DF2": 1.9, "RPBE": null}, "spread_in_decades": 1.0}, {"celsius": 300, "log10_per_second": {"r²SCAN+rVV10": 3.0, "HSE06-D3(BJ)": 3.4, "rev-vdW-DF2": 3.8, "RPBE": null}, "spread_in_decades": 0.8}, {"celsius": 400, "log10_per_second": {"r²SCAN+rVV10": 4.5, "HSE06-D3(BJ)": 4.8, "rev-vdW-DF2": 5.2, "RPBE": null}, "spread_in_decades": 0.7}]}, {"of": "Backwards from intermediate 2 over saddle 1.", "rates": [{"celsius": 100, "log10_per_second": {"r²SCAN+rVV10": -4.9, "HSE06-D3(BJ)": -5.5, "rev-vdW-DF2": -2.8, "RPBE": -1.0}, "spread_in_decades": 2.7}, {"celsius": 200, "log10_per_second": {"r²SCAN+rVV10": -1.2, "HSE06-D3(BJ)": -1.7, "rev-vdW-DF2": 0.5, "RPBE": 1.9}, "spread_in_decades": 2.2}, {"celsius": 300, "log10_per_second": {"r²SCAN+rVV10": 1.2, "HSE06-D3(BJ)": 0.8, "rev-vdW-DF2": 2.6, "RPBE": 3.8}, "spread_in_decades": 1.8}, {"celsius": 400, "log10_per_second": {"r²SCAN+rVV10": 2.9, "HSE06-D3(BJ)": 2.6, "rev-vdW-DF2": 4.1, "RPBE": 5.1}, "spread_in_decades": 1.5}]}]}, "notes": ["Where two minima follow each other on the path, the saddle between them wasn't located. They can differ in conformation or in bonding.", "HSE06-D3(BJ)'s exact exchange is on VASP's coarser grid (PRECFOCK = Fast). "], "states": {"about": "All of these are r²SCAN+rVV10's, unless a key names another method. An atom's number is its place in the cell, and a bonded neighbour is any atom within about 1.3 times the sum of the covalent radii, which at a saddle can be a mere contact. Energies count from the surface before the step, with any arriving gas far away. An imaginary wavenumber is from DFT's curvature along a direction that the optimiser's model gave, so its size is roughly a lower limit. Stiff vibrations are the harmonic ones above 1300 cm⁻¹, of the atoms around the reacting bonds alone. A slab's gap and edges are those of the whole thin slab at its k-points, surface states and underside included, so they aren't the material's own. Where a molecule has no bound empty level, its LUMO is a state of its box. The dipole is the whole cell's, and is positive where its positive end is on top. Bader's charges are from VASP's smooth valence density, in basins that critic2 found, and in tests lay up to 0.23 e from those of our DFT code (about 6% of Si's, and 10% of H's). ", "in_order": [{"state": "the surface before the step", "is": "a minimum", "lengths_Å": {"O115–H118": 1.0}, "stiff_vibrations_per_cm": [3112], "bonded_neighbours_Å": {"O95": "Hf108 2.05, Hf97 2.07, Hf101 2.13", "O115": "H118 1.00, Hf108 2.12, Hf92 2.16", "H118": "O115 1.00"}, "bader_charges_e": {"O95": -1.3, "O115": -1.34, "H118": 0.68}, "gap_eV": {"r²SCAN+rVV10": 4.84, "HSE06-D3(BJ)": 5.93}, "band_edges_from_the_vacuum_eV": {"r²SCAN+rVV10": {"highest_filled": -7.02, "lowest_empty": -2.18}, "HSE06-D3(BJ)": {"highest_filled": -7.75, "lowest_empty": -1.82}}, "dipole_e_Å": 0.01}, {"state": "the arriving gas", "is": "a molecule of SnCl₄", "lengths_Å": {"Sn127–Cl129": 2.3}, "bonded_neighbours_Å": {"Sn127": "Cl131 2.30, Cl130 2.30, Cl128 2.30, Cl129 2.30", "Cl129": "Sn127 2.30"}, "bader_charges_e": {"Sn127": 2.03, "Cl129": -0.51}, "homo_lumo_gap_eV": {"r²SCAN+rVV10": 4.76, "HSE06-D3(BJ)": 5.73}}, {"state": "the adsorbed complex", "is": "a minimum off the path, the lowest that was found with the gas whole and none of the step's bonds parted, which may lie at another site", "energy_eV": -2.17, "lengths_Å": {"Sn127–Cl129": 2.46, "Sn127–O122": 2.1, "Cl128–Hf102": 2.63}, "stiff_vibrations_per_cm": [3347], "bonded_neighbours_Å": {"Hf102": "O110 1.99, O81 2.02, O104 2.07, O114 2.11, O90 2.29, O96 2.39, Cl128 2.63", "O122": "H125 0.97, Sn127 2.10, Hf98 2.21", "Sn127": "O122 2.10, O96 2.16, Cl130 2.35, Cl129 2.46, Cl128 2.46, Cl131 2.49", "Cl128": "Sn127 2.46, Hf102 2.63", "Cl129": "Sn127 2.46"}, "bader_charges_e": {"Hf102": 2.61, "O122": -1.28, "Sn127": 2.23, "Cl128": -0.61, "Cl129": -0.62, "sum over the atoms from the gas": -0.16}, "gap_eV": {"r²SCAN+rVV10": 3.73, "HSE06-D3(BJ)": 4.71}, "dipole_e_Å": -0.51, "other_bonds_since_the_reactants": "O96–Sn127, Hf102–Cl128, Hf107–Cl131, Hf108–O123 and O122–Sn127 formed"}, {"state": "the path's start", "is": "a minimum", "energy_eV": -2.05, "lengths_Å": {"H118–Cl129": 2.07, "Sn127–O115": 3.36, "O115–H118": 0.97, "Sn127–O95": 2.18, "Sn127–Cl129": 2.45}, "other_bonds_since_the_reactants": "Hf101–Cl128, Hf108–Cl131 and O121–Sn127 formed"}, {"state": "saddle 1", "is": "a saddle", "energy_eV": -0.95, "lengths_Å": {"H118–Cl129": 1.67, "Sn127–O115": 2.26, "O115–H118": 1.09, "Sn127–O95": 2.3, "Sn127–Cl129": 3.2}, "angles_deg": {"O115–H118–Cl129": 157, "Sn127–Cl129–H118": 51, "H118–O115–Sn127": 91, "Cl129–Sn127–O115": 56}, "stiff_vibrations_per_cm": [1743], "bonded_neighbours_Å": {"O95": "Hf97 2.15, Hf108 2.19, Hf101 2.28, Sn127 2.30", "O115": "H118 1.09, Hf92 2.19, Hf108 2.24, Sn127 2.26", "H118": "O115 1.09, Cl129 1.67", "Sn127": "O121 2.02, O115 2.26, O95 2.30, Cl130 2.32, Cl131 2.44, Cl128 2.53", "Cl129": "H118 1.67"}, "bader_charges_e": {"O95": -1.32, "O115": -1.32, "H118": 0.59, "Sn127": 2.26, "Cl129": -0.7}, "gap_eV": {"r²SCAN+rVV10": 2.48, "HSE06-D3(BJ)": 3.34}, "dipole_e_Å": -0.89, "other_bonds_since_the_reactants": "Hf101–Cl128, Hf108–Cl131 and O121–Sn127 formed"}, {"state": "intermediate 1", "is": "a minimum", "energy_eV": -2.27, "lengths_Å": {"H118–Cl129": 2.69, "Sn127–O115": 2.29, "O115–H118": 0.98, "Sn127–O95": 2.11, "Sn127–Cl129": 5.09}, "other_bonds_since_the_reactants": "Hf101–Cl128, Hf102–Cl129, Hf108–Cl131 and O121–Sn127 formed"}, {"state": "intermediate 2", "is": "a minimum", "energy_eV": -2.35, "lengths_Å": {"H118–Cl129": 3.85, "Sn127–O115": 2.3, "O115–H118": 0.97, "Sn127–O95": 2.1, "Sn127–Cl129": 5.85}, "stiff_vibrations_per_cm": [3696], "bonded_neighbours_Å": {"O95": "Sn127 2.10, Hf97 2.20, Hf108 2.21, Hf101 2.34", "O115": "H118 0.97, Hf92 2.28, Hf108 2.38, Sn127 2.30", "H118": "O115 0.97", "Sn127": "O121 2.03, O95 2.10, O115 2.30, Cl130 2.32, Cl128 2.42, Cl131 2.47", "Cl129": "Hf106 2.47"}, "bader_charges_e": {"O95": -1.32, "O115": -1.33, "H118": 0.65, "Sn127": 2.28, "Cl129": -0.69}, "gap_eV": {"r²SCAN+rVV10": 3.18, "HSE06-D3(BJ)": 4.07}, "dipole_e_Å": -0.45, "other_bonds_since_the_reactants": "Hf101–Cl128, Hf106–Cl129, Hf108–Cl131 and O121–Sn127 formed"}, {"state": "saddle 2", "is": "a saddle", "energy_eV": -1.28, "lengths_Å": {"H118–Cl129": 1.46, "Sn127–O115": 2.15, "O115–H118": 1.35, "Sn127–O95": 2.17, "Sn127–Cl129": 4.08}, "angles_deg": {"O115–H118–Cl129": 170, "Sn127–Cl129–H118": 27, "H118–O115–Sn127": 108, "Cl129–Sn127–O115": 40}, "imaginary_wavenumber_per_cm": 270, "bonded_neighbours_Å": {"O95": "Hf97 2.17, Hf108 2.22, Hf101 2.29, Sn127 2.17", "O115": "Sn127 2.15, Hf92 2.18, Hf108 2.30", "H118": "Cl129 1.46", "Sn127": "O121 2.04, O115 2.15, O95 2.17, Cl130 2.32, Cl131 2.48, Cl128 2.48", "Cl129": "H118 1.46"}, "bader_charges_e": {"O95": -1.32, "O115": -1.29, "H118": 0.48, "Sn127": 2.29, "Cl129": -0.6}, "gap_eV": {"r²SCAN+rVV10": 3.45, "HSE06-D3(BJ)": 4.38}, "dipole_e_Å": -0.61, "other_bonds_since_the_reactants": "Hf101–Cl128, Hf108–Cl131 and O121–Sn127 formed"}, {"state": "the path's end", "is": "a minimum", "energy_eV": -1.58, "lengths_Å": {"H118–Cl129": 1.32, "Sn127–O115": 2.1, "O115–H118": 1.96, "Sn127–O95": 2.19, "Sn127–Cl129": 4.54}, "stiff_vibrations_per_cm": [2368], "bonded_neighbours_Å": {"O95": "Hf97 2.16, Hf108 2.20, Hf101 2.27, Sn127 2.19", "O115": "Sn127 2.10, Hf92 2.14, Hf108 2.24", "H118": "Cl129 1.32", "Sn127": "O121 2.04, O115 2.10, O95 2.19, Cl130 2.33, Cl131 2.48, Cl128 2.50", "Cl129": "H118 1.32, Hf102 2.90"}, "bader_charges_e": {"O95": -1.33, "O115": -1.3, "H118": 0.41, "Sn127": 2.29, "Cl129": -0.4}, "gap_eV": {"r²SCAN+rVV10": 3.97, "HSE06-D3(BJ)": 5.0}, "dipole_e_Å": -0.41, "other_bonds_since_the_reactants": "Hf101–Cl128, Hf102–Cl129, Hf108–Cl131 and O121–Sn127 formed"}, {"state": "the surface after the step", "is": "a minimum", "lengths_Å": {"Sn127–O115": 2.08, "Sn127–O95": 2.22}, "bonded_neighbours_Å": {"O95": "Hf97 2.15, Hf108 2.23, Hf101 2.23, Sn127 2.22", "O115": "Sn127 2.08, Hf92 2.08, Hf108 2.21", "Sn127": "O121 2.04, O115 2.08, O95 2.22, Cl130 2.33, Cl131 2.48, Cl128 2.50"}, "bader_charges_e": {"O95": -1.33, "O115": -1.29, "Sn127": 2.29}, "gap_eV": {"r²SCAN+rVV10": 4.02, "HSE06-D3(BJ)": 5.04}, "band_edges_from_the_vacuum_eV": {"r²SCAN+rVV10": {"highest_filled": -7.61, "lowest_empty": -3.59}, "HSE06-D3(BJ)": {"highest_filled": -8.35, "lowest_empty": -3.3}}, "dipole_e_Å": -0.43, "other_bonds_since_the_reactants": "Hf101–Cl128, Hf108–Cl131 and O121–Sn127 formed"}, {"state": "the leaving gas", "is": "a molecule of HCl", "lengths_Å": {"H118–Cl129": 1.28}, "stiff_vibrations_per_cm": [2970], "bonded_neighbours_Å": {"H118": "Cl129 1.28", "Cl129": "H118 1.28"}, "bader_charges_e": {"H118": 0.28, "Cl129": -0.28}, "homo_lumo_gap_eV": {"r²SCAN+rVV10": 7.8, "HSE06-D3(BJ)": 8.31}}]}, "structures": {"about": "Positions in Å of the reacting groups and the atoms that hold them, with the vacuum along +z. The slab is periodic in its plane, so two bonded atoms may be printed a cell apart. The minima and saddles are r²SCAN+rVV10's.", "the path's start": "Hf92 7.76 5.37 14.45; O95 6.48 8.79 15.59; Hf97 8.35 9.36 14.75; Hf101 5.14 10.68 14.92; Hf102 4.48 3.22 14.78; Hf108 4.98 7.10 15.19; O115 6.68 6.11 16.02; H118 7.09 6.21 16.90; O121 8.41 10.02 16.85; Sn127 6.80 9.00 17.73; Cl128 5.33 10.95 17.52; Cl129 8.47 7.23 18.05; Cl130 7.03 9.58 20.00; Cl131 4.85 7.45 17.90", "saddle 1": "Hf92 7.75 5.39 14.49; O95 6.35 8.73 15.31; Hf97 8.33 9.31 14.72; Hf101 5.15 10.64 14.96; Hf102 4.49 3.21 14.79; Hf108 4.90 7.11 15.06; O115 6.73 6.40 16.14; H118 6.84 5.72 16.98; O121 8.35 8.92 16.84; Sn127 6.60 8.17 17.53; Cl128 5.56 10.49 17.59; Cl129 7.34 5.21 18.49; Cl130 7.21 8.41 19.75; Cl131 4.36 7.22 17.70", "saddle 2": "Hf92 7.74 5.40 14.53; O95 6.35 8.74 15.28; Hf97 8.35 9.33 14.69; Hf101 5.14 10.64 14.95; Hf102 4.48 3.21 14.78; Hf108 4.89 7.09 15.07; O115 6.77 6.40 16.20; H118 7.00 5.38 17.06; O121 8.35 9.12 16.83; Sn127 6.61 8.19 17.36; Cl128 5.61 10.44 17.66; Cl129 7.44 4.22 17.83; Cl130 7.44 7.63 19.45; Cl131 4.35 7.22 17.69", "the path's end": "Hf92 7.71 5.42 14.56; O95 6.36 8.73 15.26; Hf97 8.35 9.33 14.70; Hf101 5.15 10.64 14.94; Hf102 4.48 3.21 14.85; Hf108 4.88 7.11 15.02; O115 6.64 6.33 16.17; H118 5.79 4.84 17.12; O121 8.34 8.99 16.83; Sn127 6.59 8.08 17.34; Cl128 5.65 10.37 17.68; Cl129 5.18 3.77 17.60; Cl130 7.40 7.38 19.40; Cl131 4.27 7.25 17.66"}, "run_times": ["search for the step's paths with the learned potential PET-MAD and D3(BJ) (131 atoms): 6,916 s on 16 vCPUs (AMD EPYC).", "first guesses at the step's saddles with the learned potential PET-MAD and D3(BJ) (131 atoms): 566 s on 16 vCPUs (AMD EPYC).", "searches for saddles and their ends with a learned potential, and not DFT, 3 runs (131 atoms): 24 to 211 s each on one shared H100.", "turning groups about their bonds, with no energies: 3 s on 4 vCPUs (AMD EPYC).", "relaxations with a learned potential, and not DFT, 2 runs (129 to 131 atoms): 32 to 57 s each on one shared H100.", "checks of the proposed structures with the learned potential PET-MAD and D3(BJ), 2 runs (131 atoms): 54 to 211 s each on 8 vCPUs (AMD EPYC, Intel Xeon).", "r²SCAN+rVV10 relaxation in VASP, with the learned potential PET-MAD choosing the steps (126 atoms): 1,140 s on 16 vCPUs (Intel Xeon).", "r²SCAN+rVV10 single point in VASP, after a rough start in RPBE, 17 runs (126 to 131 atoms): 349 to 711 s each on 32 vCPUs (AMD EPYC, Intel Xeon).", "r²SCAN+rVV10 relaxation of a molecule in VASP, with the learned potential PET-MAD choosing the steps, 2 runs (2 to 5 atoms): 75 to 235 s each on 8 vCPUs (AMD EPYC).", "r²SCAN+rVV10 single point of a molecule in VASP, after a rough start in RPBE, 2 runs (2 to 5 atoms): 86 to 121 s each on 8 vCPUs (AMD EPYC, Intel Xeon).", "r²SCAN+rVV10 search for saddles and their ends in VASP, with the learned potential PET-MAD choosing the steps (131 atoms): 21,025 s on 32 vCPUs (AMD EPYC).", "r²SCAN+rVV10 relaxation in VASP, with the learned potential PET-MAD choosing the steps, 10 runs (129 to 131 atoms): 549 to 1,508 s each on 32 vCPUs (AMD EPYC, Intel Xeon).", "search for the lowest product with the learned potential PET-MAD and D3(BJ) (131 atoms): 389 s on 16 vCPUs (Intel Xeon).", "rev-vdW-DF2 single point in VASP, after a rough start in RPBE, 8 runs (126 to 131 atoms): 277 to 922 s each on 16 vCPUs (AMD EPYC, Intel Xeon).", "RPBE single point in VASP, after a rough start in RPBE, 8 runs (126 to 131 atoms): 209 to 786 s each on 16 vCPUs (AMD EPYC, Intel Xeon).", "HSE06-D3(BJ) single point in VASP, after a rough start in RPBE, 8 runs (126 to 131 atoms): 1,418 to 4,125 s each on 32 vCPUs (AMD EPYC, Intel Xeon).", "rev-vdW-DF2 single point of a molecule in VASP, after a rough start in RPBE, 2 runs (2 to 5 atoms): 32 to 46 s each on 8 vCPUs (AMD EPYC).", "RPBE single point of a molecule in VASP, after a rough start in RPBE, 2 runs (2 to 5 atoms): 16 to 24 s each on 8 vCPUs (AMD EPYC).", "HSE06-D3(BJ) single point of a molecule in VASP, after a rough start in RPBE, 2 runs (2 to 5 atoms): 22 to 43 s each on 8 vCPUs (AMD EPYC).", "r²SCAN+rVV10 force constants by finite differences in VASP, 7 runs (126 to 131 atoms): 6,835 to 11,749 s each on 32 vCPUs (AMD EPYC, Intel Xeon).", "r²SCAN+rVV10 force constants by finite differences in VASP, 2 runs (2 to 5 atoms): 222 to 861 s each on 8 vCPUs (AMD EPYC)."]}